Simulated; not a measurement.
{"formula": "CsPbBrCl2", "space_group": "P4/mbm", "property": "orbital make-up of the electronic states", "method": {"name": "r²SCAN+rVV10, with Löwdin's projections of the states", "program": "our DFT code", "known_error": "In our tests on 61 crystals, our DFT code and VASP agreed within 0.05 eV on a centre and 1 point on a share nine times in ten, but another choice of orbitals often changes a share by 10 to 60% of itself, and typically moves a centre by 0.1 eV, or by 0.3 for an early metal's d and 0.7 for a metal's p."}, "notes": ["Our DFT code projects the states on free atoms' orbitals, made orthogonal by Löwdin's method, and our own script averages over energy, so counts and shares are approximate.", "A shell's centre is the mean energy of the middle 80% of its filled states, over all its element's atoms, and its marks are the means around their 10% and 90% points. Its count includes its share of the bonds, so a formally empty shell has one too.", "Energies are from the valence-band top, and states are counted down to −17 eV. A shell may have gaps between its marks, so its centre is a mean and needn't be a level. Weight in a distant band can pull a mark far out, and the centre too.", "The shares of the highest filled and the lowest empty state are means over any states that are degenerate with them. Those within 0.3 eV can differ, since a flatter band nearby can outweigh that state.", "The rest of the states lies in shells that aren't named, such as most elements' outer s, or in no orbital, as between the atoms. Most metals' empty p shells aren't projected on, so their neighbours' counts and shares take in part of that weight.", "The empty d shell of Cs isn't projected on, so the other atoms' shares take in part of that weight.", "These states are calculated without spin–orbit coupling, which would split Br 4p, Cs 5p and Pb 6p.", "The remaining notes are on the crystal's structure and ground state.", "Without spin–orbit coupling, the gap in r²SCAN+rVV10 of a halide of Tl or Pb is typically about 10% too narrow.", "With spin–orbit coupling a gap in r²SCAN+rVV10 is usually too narrow, so it needn't be nearer the real one than the gap without."], "values": {"filled_shells": {"Cs 5p": {"electrons_per_atom": 6.0, "centre_eV": -7.74, "lower_mark_eV": -7.8, "upper_mark_eV": -7.7}, "Pb 6s": {"electrons_per_atom": 2.0, "centre_eV": -6.83, "lower_mark_eV": -9.0, "upper_mark_eV": -1.2}, "Pb 6p": {"electrons_per_atom": 1.3, "centre_eV": null, "lower_mark_eV": null, "upper_mark_eV": -2.5}, "Br 4p": {"electrons_per_atom": 5.5, "centre_eV": -2.37, "lower_mark_eV": -3.8, "upper_mark_eV": -1.8}, "Cl 3p": {"electrons_per_atom": 5.6, "centre_eV": -2.6, "lower_mark_eV": -4.1, "upper_mark_eV": -1.7}}, "shares_within_0.3_eV_of_the_valence_band_top_percent": {"Cl 3p": 43, "Pb 6s": 29, "Br 4p": 24, "Pb 6p": 3, "the rest": 1}, "shares_within_0.3_eV_of_the_conduction_band_bottom_percent": {"Pb 6p": 85, "Cl 3p": 2, "Br 4p": 2, "the rest": 12}, "shares_of_the_highest_filled_state_percent": {"Cl 3p": 44, "Pb 6s": 31, "Br 4p": 25}, "shares_of_the_lowest_empty_state_percent": {"Pb 6p": 88, "the rest": 12}}, "structure": {"cell": {"a": 7.732, "c": 5.985}, "sites": [["Cs", "2c", 0, 0.5, 0.5], ["Pb", "2a", 0, 0, 0], ["Br", "2b", 0, 0, 0.5], ["Cl", "4g", 0.178, 0.678, 0]], "relaxed_in": "r²SCAN+rVV10", "starting_structure": "a calculated one, made by putting other elements into a structure from the Materials Project or the Crystallography Open Database and relaxing it with the learned potential PET-OMat"}, "ground_state": {"method": "r²SCAN+rVV10", "program": "our DFT code", "energy_above_hull_meV_per_atom": 11, "magnetic_order": "none"}, "notes_on_the_results": {"notes": ["Part of Pb 6p lies far down, among the s bands, which pull its lower mark down to −14.9 eV, and can pull its centre too, which comes out at −5.22 eV, so neither is given as a value.", "The highest energy at which Cs 5p holds most of the states is −7.64 eV, with no empty range between that and the next filled states."]}, "run_times": {"this_property": ["Our DFT code, r²SCAN+rVV10 single point with density of states (10 atoms, 80 k-points, 490-point k-mesh for the density of states): 19 s on 16 vCPUs (Intel Xeon)."]}}